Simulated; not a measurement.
{"formula": "CaCr2(PO4)2", "space_group": "P-1", "property": "electronic permittivity and Born charges", "method": {"name": "HSE06 perturbation theory, with the ions held, on the structure from r²SCAN+U (U = 1 eV on Cr), in its magnetic order", "program": "dft", "known_error": "In our tests of HSE06 on 15 magnetic insulators, beside four in which it gave no value or didn't finish, the electronic permittivity was typically 6% from the measured one, and no crystal's mean error was much over 10%, except in two compounds of Eu, whose values were 20 and 51% too high."}, "notes": ["The indices and the reflectance, at normal incidence, hold well below the gap and above the vibrations, and the polarisability is by Clausius and Mossotti's relation. A single permittivity is a mean over directions, and the single index and the reflectance follow from the mean electronic permittivity. The principal indices are listed lowest first, and the birefringence is their spread.", "Tensors have x along a and y in the plane of a and b, and a Born tensor is that of the atom at its site's listed position, with a row for each direction of the field. An element's sites are numbered in the structure's order.", "The structure's stability wasn't tested in HSE06.", "The remaining notes are on the crystal's structure and ground state.", "In our tests on oxides, the gap in r²SCAN with a U missed measured ones by 0.5 eV on average, and was about as often too wide as too narrow.", "r²SCAN+U can choose the wrong magnetic order, or give one to a crystal that really has none.", "With a U, an order of the d orbitals can distort a crystal far more than it really does."], "structure": {"cell": {"a": 5, "b": 9.129, "c": 14.685, "alpha": 90.59, "beta": 97.26, "gamma": 105.33}, "sites": [["Ca", "2i", 0.1692, 0.3379, 0.1369], ["Ca", "2i", 0.277, 0.8296, 0.6355], ["Cr", "1a", 0, 0, 0], ["Cr", "1g", 0, 0.5, 0.5], ["Cr", "2i", 0.3904, 0.2316, 0.5354], ["Cr", "2i", 0.3942, 0.7388, 0.0394], ["Cr", "2i", 0.4268, 0.7438, 0.2441], ["P", "2i", 0.1287, 0.9224, 0.3925], ["P", "2i", 0.2054, 0.4381, 0.8904], ["P", "2i", 0.3985, 0.4372, 0.3657], ["P", "2i", 0.4262, 0.9302, 0.8682], ["O", "2i", 0.0227, 0.5591, 0.1876], ["O", "2i", 0.0939, 0.3372, 0.9678], ["O", "2i", 0.1021, 0.3948, 0.3941], ["O", "2i", 0.1661, 0.8145, 0.4698], ["O", "2i", 0.187, 0.0814, 0.6238], ["O", "2i", 0.2388, 0.8819, 0.3062], ["O", "2i", 0.24, 0.8385, 0.7875], ["O", "2i", 0.2623, 0.8915, 0.9535], ["O", "2i", 0.2896, 0.0899, 0.4217], ["O", "2i", 0.2899, 0.1061, 0.1065], ["O", "2i", 0.3418, 0.6042, 0.9269], ["O", "2i", 0.4052, 0.6057, 0.552], ["O", "2i", 0.4141, 0.3475, 0.2811], ["O", "2i", 0.4539, 0.3845, 0.8584], ["O", "2i", 0.4824, 0.1031, 0.8564], ["O", "2i", 0.497, 0.6116, 0.3563]], "relaxed_in": "r²SCAN+U (U = 1 eV on Cr)", "starting_structure": "a calculated one from the Materials Project"}, "values": {"electronic_permittivity": 2.94, "refractive_index": 1.71, "principal_refractive_indices": [1.697, 1.72, 1.724], "birefringence": 0.026, "reflectance_below_the_gap": 0.069, "electronic_polarisability_Å3_per_formula_unit": 15.0, "electronic_permittivity_tensor": [[2.96, 0, -0.02], [0, 2.95, 0.03], [-0.02, 0.03, 2.9]], "born_charges_e": [{"site": "Ca1", "mean": 2.53, "tensor": [[2.53, -0.03, -0.07], [0.04, 2.52, 0.09], [0.13, 0.05, 2.53]]}, {"site": "Ca2", "mean": 2.53, "tensor": [[2.41, -0.06, 0.02], [-0.04, 2.54, 0.02], [-0.1, -0.02, 2.64]]}, {"site": "Cr1", "mean": 2.16, "tensor": [[2.8, -0.05, 0.27], [-0.14, 1.88, 0.49], [0.04, 0.48, 1.78]]}, {"site": "Cr2", "mean": 2.16, "tensor": [[2.62, 0.06, -0.26], [0.14, 1.99, 0.45], [-0.05, 0.46, 1.88]]}, {"site": "Cr3", "mean": 2.17, "tensor": [[2.06, 0.3, -0.21], [0.17, 2.32, 0.26], [-0.15, 0.07, 2.14]]}, {"site": "Cr4", "mean": 2.12, "tensor": [[1.92, -0.23, 0.27], [-0.19, 2.25, 0.27], [0.14, 0.08, 2.19]]}, {"site": "Cr5", "mean": 2.39, "tensor": [[2.03, -0.14, -0.2], [-0.17, 2.27, -0.11], [-0.24, 0.19, 2.86]]}, {"site": "P1", "mean": 3.59, "tensor": [[3.79, -0.1, -0.33], [0.16, 3.6, 0.13], [-0.23, 0.16, 3.38]]}, {"site": "P2", "mean": 3.52, "tensor": [[3.81, -0.04, 0.07], [-0.11, 3.6, 0.02], [0.07, 0.05, 3.16]]}, {"site": "P3", "mean": 3.62, "tensor": [[3.44, -0.07, 0.14], [-0.08, 3.73, -0.17], [-0.28, -0.1, 3.7]]}, {"site": "P4", "mean": 3.64, "tensor": [[3.43, 0.09, -0.07], [0.03, 3.9, -0.13], [0.32, -0.01, 3.58]]}, {"site": "O1", "mean": -1.69, "tensor": [[-1.95, -0.06, -0.65], [-0.05, -1.42, -0.13], [-0.62, -0.14, -1.71]]}, {"site": "O2", "mean": -1.81, "tensor": [[-1.93, -0.26, 0.22], [-0.32, -1.71, 0.5], [0.22, 0.49, -1.78]]}, {"site": "O3", "mean": -1.76, "tensor": [[-2.31, -0.21, 0.52], [-0.27, -1.44, -0.07], [0.56, -0.1, -1.53]]}, {"site": "O4", "mean": -1.83, "tensor": [[-1.92, 0.17, -0.1], [0.2, -1.76, 0.51], [-0.18, 0.54, -1.82]]}, {"site": "O5", "mean": -1.78, "tensor": [[-2.47, -0.13, -0.13], [-0.23, -1.54, 0.13], [-0.08, 0.13, -1.32]]}, {"site": "O6", "mean": -1.76, "tensor": [[-1.85, 0.4, 0.84], [0.35, -1.31, -0.42], [0.8, -0.45, -2.12]]}, {"site": "O7", "mean": -1.69, "tensor": [[-1.27, -0.25, -0.11], [-0.3, -1.47, -0.3], [-0.21, -0.37, -2.33]]}, {"site": "O8", "mean": -1.78, "tensor": [[-1.92, 0.13, 0.53], [0.11, -1.56, 0.33], [0.43, 0.24, -1.85]]}, {"site": "O9", "mean": -1.84, "tensor": [[-1.45, -0.23, 0.08], [-0.35, -2.58, -0.67], [0.04, -0.64, -1.48]]}, {"site": "O10", "mean": -1.75, "tensor": [[-2.34, 0.14, -0.49], [0.24, -1.46, -0.08], [-0.52, -0.14, -1.46]]}, {"site": "O11", "mean": -1.83, "tensor": [[-1.41, -0.13, -0.03], [-0.09, -2.52, -0.78], [-0.02, -0.71, -1.56]]}, {"site": "O12", "mean": -1.8, "tensor": [[-1.92, -0.02, -0.62], [-0.01, -1.58, 0.34], [-0.48, 0.29, -1.89]]}, {"site": "O13", "mean": -1.67, "tensor": [[-1.25, 0.19, 0.01], [0.23, -1.42, -0.27], [0.07, -0.36, -2.35]]}, {"site": "O14", "mean": -1.79, "tensor": [[-2.33, 0.52, 0.39], [0.63, -1.48, -0.06], [0.4, -0.09, -1.55]]}, {"site": "O15", "mean": -1.74, "tensor": [[-0.86, 0.04, 0.08], [0.04, -2.77, 0.1], [0.03, 0.18, -1.57]]}, {"site": "O16", "mean": -1.76, "tensor": [[-0.92, -0.03, -0.18], [0.02, -2.65, 0.05], [-0.09, 0.19, -1.7]]}]}, "ground_state": {"method": "r²SCAN+U", "program": "dft", "energy_above_hull_meV_per_atom": 41, "magnetic_order": "antiferromagnetic"}, "notes_on_the_results": {"notes": ["The remaining notes are on the crystal's structure and ground state.", "The crystal's relaxation began in space group C2/c with 52 atoms in the primitive cell, and didn't keep that symmetry."]}, "run_times": {"this_property": ["HSE06 single point (104 atoms, 4 k-points, spin-polarised): 29 min on 32 vCPUs (AMD EPYC).", "HSE06 DFPT permittivity and Born charges with their ground state (104 atoms, 4 k-points, further k-points of its own for the field's response, spin-polarised): 22 min on 32 vCPUs (AMD EPYC).", "Together these used 27 vCPU-hours."]}}